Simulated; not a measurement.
{"formula": "AgSbSCl2", "space_group": "Cmcm", "property": "electric field gradients and quadrupole couplings", "method": {"name": "r²SCAN+rVV10", "program": "dft", "known_error": "In our tests on 74 crystals, 83 quadrupole couplings of various elements lay typically 10% from the measured ones, and within 25% four times in five, though small ones can be far off."}, "notes": ["The gradients are for atoms at rest. Vzz is the tensor's principal value of largest size. A coupling is the size of eQVzz/h, for the isotope's tabulated quadrupole moment Q (Stone, IAEA, INDC(NDS)-0833, 2021).", "Spin–orbit coupling is left out, which can move the gradients at and beside Sb. In our tests it moved some heavy elements' by next to nothing, and Bi's in Bi₂Se₃ by over half.", "The remaining notes are on the crystal's structure and ground state.", "r²SCAN+rVV10 puts Cu's and Ag's filled d levels too high, so such a compound's gap is typically 1 to 2 eV too narrow, and can close."], "structure": {"cell": {"a": 3.884, "b": 13.922, "c": 8.662}, "sites": [["Ag", "4a", 0, 0, 0], ["Sb", "4c", 0, 0.2976, 0.25], ["S", "4c", 0, 0.9184, 0.25], ["Cl", "8f", 0, 0.3452, 0.5543]], "relaxed_in": "r²SCAN+rVV10", "starting_structure": "a calculated one from the Alexandria database"}, "values": {"sites": {"Ag": {"Vzz_1e21_V_per_m2": -13.8, "asymmetry": 0.26}, "Sb": {"Vzz_1e21_V_per_m2": 19.4, "asymmetry": 0.76, "isotope": "121Sb", "quadrupole_coupling_size_MHz": 254, "highest_NQR_line_MHz": 70.0}, "S": {"Vzz_1e21_V_per_m2": -10.6, "asymmetry": 0.35, "isotope": "33S", "quadrupole_coupling_size_MHz": 17.8, "highest_NQR_line_MHz": 9.06}, "Cl": {"Vzz_1e21_V_per_m2": 8.51, "asymmetry": 0.49, "Vzz_axis": "towards a neighbouring Sb", "isotope": "35Cl", "quadrupole_coupling_size_MHz": 16.8, "highest_NQR_line_MHz": 8.74}}}, "ground_state": {"method": "r²SCAN+rVV10", "program": "dft", "energy_above_hull_meV_per_atom": 18, "magnetic_order": "none"}, "notes_on_the_results": {"notes": ["By Löwdin's projections, Cl's p orbital along the axis of Vzz holds 1.71 electrons, and the two across it 1.89 each on average. These counts move charge from anions to cations, so they compare only between sites with like neighbours, and to about 0.03 electron. In our tests an imbalance of under 0.2 electron followed the gradient poorly."]}, "run_times": {"this_property": ["r²SCAN+rVV10 single point with electric field gradients (10 atoms, 192 k-points): 23 s on 4 vCPUs (Intel Xeon).", "r²SCAN+rVV10 single point (10 atoms, 192 k-points): 30 s on 4 vCPUs (Intel Xeon).", "Together these used 3.5 vCPU-minutes."]}}